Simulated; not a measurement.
{"formula": "SrEuAl3O7", "space_group": "Cmm2", "property": "refractive index and optical absorption", "method": {"name": "r²SCAN by independent particles, moved to HSE06's gap, without excitons, local fields, phonons or spin–orbit coupling", "program": "dft", "known_error": "We have no test on magnets, and in our tests on 54 other crystals with direct gaps over 1.2 eV, it missed the refractive index measured below the gap by 3% on average."}, "notes": ["Spin–orbit coupling, which is left out, splits a partly filled f shell, and may change the gap and this spectrum markedly.", "The onsets share the error of HSE06's gap. We have no test on trivalent europium, whose empty 4f level may set the gap, and in our tests on three chalcogenides of divalent europium, whose gaps start from 4f levels, HSE06 was 1 to 1.5 eV narrower than the measured gap.", "Coordinates of k are in the reciprocal axes of the conventional cell.", "The remaining notes are on the crystal's structure and ground state.", "r²SCAN puts Eu's filled 4f levels too high, which narrows the gap of a compound of divalent Eu or closes it, and its volume can be 5% too small. It also binds trivalent Eu too weakly, by about 0.6 eV for each Eu atom beyond its usual error, in our test against measurement.", "Beside the open 4f shell of trivalent Ce, Eu or Yb, the gap in r²SCAN usually opens at the 4f levels, and was 4 to 8 times too narrow in our tests on five oxides.", "r²SCAN can choose the wrong magnetic order, or give one to a crystal that really has none."], "caution": "Some of these results are doubtful; see the notes after them.", "values": {"refractive_index_at_long_wavelengths": 1.71, "electronic_permittivity": 2.92, "refractive_index_at_589_nm": 1.74, "refractive_index_at_589_nm_by_polarisation": {"along a": 1.78, "along b": 1.72, "along c": 1.73}, "birefringence_at_long_wavelengths": 0.052, "birefringence_at_589_nm": 0.065, "abbe_number": 22, "onset_of_direct_absorption_at_1_per_μm_eV": 3.21, "onset_above_band_gap_eV": 0.05, "onset_of_direct_absorption_at_10_per_μm_eV": 3.56, "direct_absorption_at_589_nm_per_μm": 0, "efficiency_of_an_ideal_solar_cell_0.5_μm_thick_by_direct_absorption_percent": 2.7}, "structure": {"cell": {"a": 11.01, "b": 11.125, "c": 5.165}, "sites": [["Sr", "4e", 0, 0.1615, 0], ["Eu", "4d", 0.3389, 0, 0.0224], ["Al", "4c", 0.25, 0.25, 0.503], ["Al", "4d", 0.1474, 0, 0.469], ["Al", "4e", 0, 0.3592, 0.5486], ["O", "2a", 0, 0, 0.3524], ["O", "2b", 0, 0.5, 0.7017], ["O", "4d", 0.1576, 0, 0.8033], ["O", "4e", 0, 0.3718, 0.2117], ["O", "8f", 0.1254, 0.2898, 0.6941], ["O", "8f", 0.2175, 0.1229, 0.3091]], "relaxed_in": "r²SCAN", "starting_structure": "a guess, made by putting other elements into another crystal's structure, and relaxing or resizing it with learned potentials"}, "ground_state": {"method": "r²SCAN", "program": "dft", "energy_above_hull_meV_per_atom": 15, "magnetic_order": "ferromagnetic", "kind_of_order_is_decided_in_this_method": false}, "notes_on_the_results": {"notes": ["Every transition is moved up by 2.49 eV, which makes the least direct gap 3.20 eV, as in HSE06. The band gap in HSE06 is 3.17 eV, and without phonons nothing is absorbed between the two.", "The transition across r²SCAN's least direct gap, at the zone-boundary point k = (0, 0, 0.5), is forbidden or nearly so: its Kane energy 2|p|²/m is under 0.01 eV. No transition at that point up to 3.0 eV higher has a mean Kane energy of 1 eV.", "Some polarisation reaches 1 per μm at 3.20 eV, and at 3.29 eV all of them do, a spread of 0.08 eV. By axis, it is first reached at 3.24 eV along a, 3.20 eV along b and 3.29 eV along c.", "Up to 10 eV, the mean ε₂, smoothed by 0.1 eV, has peaks of 0.99 at 3.6 eV and 0.80 at 4.2 eV.", "Sunlight (AM1.5G) offers 1.2 mA/cm² above the band gap of 3.17 eV, of which a film 500 nm thick on a mirror, with no reflection at its front, absorbs 1.0. With only the radiative loss of a perfect absorber with that gap, a film's efficiency would be 2.7%. That is as uncertain as the absorption near the edge.", "The shift exceeds the gap that it corrects, so the strength of the absorption near the edge is uncertain. Where that absorption is strong, the index is uncertain too, even at long wavelengths. In a magnet one shift for all transitions is crude, and those within an ion's own shell, which colour many such crystals, are missing. r²SCAN misplaces the f levels of Eu, so the transitions from or to them are unreliable.", "The remaining notes are on the crystal's structure and ground state.", "Its Eu has a moment of about 6 μB, which marks it as trivalent, or nearly so. The real trivalent ion has no moment in its ground state, since its orbital moment, which is left out here, cancels its spin. r²SCAN also puts its one empty majority-spin 4f level at or just above the Fermi level, which closes any real gap or makes it far too narrow.", "The magnetic order is undecided, since the lowest states are too close to rank with confidence."]}, "run_times": {"this_property": ["HSE06 single point with band energies (24 atoms, 36 k-points, bands at 5 k-points, spin-polarised): 2.1 min on 16 vCPUs (Intel Xeon).", "r²SCAN single point with independent-particle optics (24 atoms, 128 k-points, 188 bands, k·p interpolation between the k-points, spin-polarised): 1.8 min on 16 vCPUs (Intel Xeon).", "r²SCAN single point with independent-particle optics (24 atoms, 128 k-points, 1 k-point for the optics, 65 empty bands, spin-polarised): 2.2 min on 16 vCPUs (Intel Xeon).", "Together these used 99 vCPU-minutes."]}}